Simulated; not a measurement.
{"formula": "BaHg2TcF8", "space_group": "P-1", "property": "Bader charges", "method": {"name": "r²SCAN, with Bader's analysis of the density", "program": "our DFT code", "known_error": "In our tests on over 100 crystals, our DFT code's and VASP's mean charges of an element differed by 0.01 e in the median, and by about 0.3 e at most, in perchlorates, where our DFT code's match a calculation with all the electrons."}, "notes": ["A Bader charge is not an oxidation state: in a salt it's usually smaller, and in an alloy it also counts how the atoms share the space.", "Our own script averages the atoms' charges, and gives any maximum of the density on a bond between two like atoms of a non-metal or metalloid to those atoms.", "The values leave out spin–orbit coupling.", "The remaining notes are on the crystal's structure and ground state.", "r²SCAN can choose the wrong magnetic order, or give one to a crystal that really has none."], "caution": "The crystal's structure or ground state is in some doubt; see the notes after the results.", "structure": {"cell": {"a": 4.567, "b": 7.383, "c": 7.4, "alpha": 76.93, "beta": 72.41, "gamma": 80.44}, "sites": [["Ba", "1a", 0, 0, 0], ["Hg", "2i", 0.4922, 0.3939, 0.66], ["Tc", "1b", 0, 0, 0.5], ["F", "2i", 0.045, 0.1956, 0.6291], ["F", "2i", 0.1074, 0.8109, 0.7054], ["F", "2i", 0.4154, -0.0099, 0.3322], ["F", "2i", 0.543, 0.77, 0.0643]], "relaxed_in": "r²SCAN", "starting_structure": "a calculated one from the Alexandria database"}, "values": {"mean_charges_e": {"Ba": 1.77, "Hg": 0.73, "Tc": 2.4, "F": -0.7}, "mean_basin_volumes_Å3": {"Ba": 24.5, "Hg": 27.7, "Tc": 10.3, "F": 14.8}}, "ground_state": {"method": "r²SCAN", "program": "our DFT code", "energy_above_hull_meV_per_atom": 87, "magnetic_order": "antiferromagnetic"}, "notes_on_the_results": {"notes": ["The basins leave out 10% of the cell, where the density is under 0.001 electrons per bohr³.", "The remaining notes are on the crystal's structure and ground state.", "The crystal's relaxation moved far from the starting structure.", "Without a U, the gap in r²SCAN of a compound with moments on an open d shell can be several times too narrow."]}, "run_times": {"this_property": ["Our DFT code, r²SCAN single point with Bader charges (24 atoms, 96 k-points, spin-polarised): 85 s on 16 vCPUs (Intel Xeon)."]}}